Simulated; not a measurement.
{"material": "amorphous Zr₇₃Co₂₇", "nominal_atomic_percent": {"Co": 27.0, "Zr": 73.0}, "how_its_cells_were_made": "The learned potential PET-OMat-S 1.0 cooled 6 melts of about 100 atoms (starting temperature 1700 to 2000 K) at 14 to 16 K/ps, with its pressure corrected to DFT's, to 45% of their starting temperature, and then to 300 K in a few ps. VASP, in r²SCAN at one k-point, with collinear spin from a ferromagnetic start, then relaxed each glass's atoms and volume at 0 K. So fast a quench leaves more disorder than a real glass has, and the composition may really crystallise or unmix.", "cell": "Number 3 of 6. One cell's values scatter about the glass's.", "atoms_in_the_cell": {"Co": 26, "Zr": 71}, "structure": {"method": "A learned potential's quench, relaxed in r²SCAN by VASP.", "cubic_cell_side_angstrom": 12.379, "positions_angstrom": {"Co": [[1.25, 11.26, 9.49], [9.28, 2.93, 4.47], [9.1, 8.31, 1.33], [11.25, 7.3, 9.43], [2.11, 9.26, 0.76], [0.95, 4.05, 9.73], [1.06, 5.22, 5.51], [7.74, 5.53, 10.76], [7.26, 8.53, 2.85], [2.02, 8.12, 2.93], [12.27, 10.52, 0.84], [2.68, 9.15, 9.1], [4.27, 6.71, 8.86], [7.99, 9.35, 7.8], [4.95, 11.77, 11.39], [7.34, 6.9, 6.57], [8.29, 11.51, 4.82], [7.19, 8.26, 11.62], [3.28, 1.73, 12.14], [10.05, 1.51, 12.37], [10.45, 5.93, 1.11], [5.05, 5.43, 1.37], [5.25, 3.78, 4.72], [6.22, 0.32, 8.66], [9.57, 0.22, 9.6], [3.22, 11.38, 4.57]], "Zr": [[10.85, 10.16, 5.89], [0.43, 9.18, 11.13], [0.23, 8.94, 8.07], [9.65, 7.4, 11.32], [9.54, 5.07, 8.82], [0.03, 5.65, 7.91], [7.62, 6.17, 1.06], [2.47, 7.27, 6.77], [6.76, 3.62, 2.94], [4.95, 8.04, 1.76], [2.09, 1.2, 1.95], [3.61, 3.73, 2.09], [4.41, 1.16, 4.07], [9.73, 10.5, 0.03], [11.76, 8.1, 1.56], [2.94, 4.26, 8.22], [8.46, 0.75, 2.04], [2.76, 1.0, 7.16], [5.16, 6.37, 11.39], [3.81, 11.52, 9.17], [5.36, 11.59, 6.31], [3.63, 10.77, 2.0], [11.97, 12.28, 7.85], [7.28, 7.4, 9.17], [9.69, 10.19, 3.03], [2.7, 3.4, 5.12], [0.41, 2.78, 6.98], [9.88, 3.69, 2.23], [2.18, 11.63, 11.88], [8.46, 11.84, 7.42], [6.26, 3.5, 12.25], [6.77, 10.26, 0.62], [9.81, 7.49, 6.92], [4.84, 1.9, 10.14], [10.32, 0.51, 4.67], [9.89, 2.37, 6.94], [9.49, 6.95, 3.6], [7.73, 0.61, 11.46], [2.88, 4.16, 11.53], [7.91, 2.45, 9.15], [0.11, 7.57, 4.82], [11.14, 2.6, 9.73], [9.3, 3.9, 11.74], [6.39, 6.52, 4.01], [10.04, 9.91, 9.21], [1.63, 1.62, 9.96], [6.9, 10.44, 9.93], [0.87, 10.27, 3.37], [5.97, 4.65, 9.11], [4.18, 8.91, 4.56], [5.03, 8.85, 7.73], [3.15, 6.14, 3.81], [5.02, 5.84, 6.45], [1.09, 0.42, 4.84], [6.32, 11.03, 3.38], [0.07, 2.81, 0.25], [12.11, 5.55, 11.37], [2.09, 6.87, 9.93], [2.38, 6.74, 0.75], [12.31, 2.68, 3.71], [11.63, 12.25, 11.02], [5.33, 0.86, 1.06], [10.93, 4.83, 5.25], [5.42, 2.44, 7.02], [7.78, 4.45, 6.16], [7.31, 1.4, 4.99], [0.39, 5.17, 2.44], [11.52, 0.24, 1.84], [7.55, 9.15, 5.4], [4.11, 9.2, 11.3], [2.22, 10.4, 6.59]]}}, "density": {"method": "The volume that VASP's r²SCAN gave after the learned potential's quench.", "known_error": "Against 31 measured amorphous metals it was 3% high on average, and its root-mean-square error in a change was 9%.", "g_per_cm3": 7.01}}